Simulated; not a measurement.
{"material": "amorphous Si₇₀Sr₃₀ oxynitride with 18% N", "nominal_atomic_percent": {"N": 10.97, "O": 49.96, "Si": 27.35, "Sr": 11.72}, "how_its_cells_were_made": "The learned potential PET-MAD-S 1.6 cooled 6 melts of about 98 atoms (starting temperature 4100 to 4200 K) at 89 to 93 K/ps, with its pressure corrected to DFT's, to 45% of their starting temperature, and then to 300 K in a few ps. VASP, in r²SCAN+rVV10 without spin, then relaxed each glass's atoms and volume at 0 K. Springs kept the hot anions from pairing. So fast a quench leaves more disorder than a real glass has, and the composition may really crystallise or unmix.", "cell": "Number 6 of 6. One cell's values scatter about the glass's.", "atoms_in_the_cell": {"N": 10, "O": 49, "Si": 26, "Sr": 12}, "structure": {"method": "A learned potential's quench, last relaxed in r²SCAN+rVV10 by our DFT code.", "cubic_cell_side_angstrom": 11.115, "positions_angstrom": {"N": [[8.77, 0.37, 4.92], [6.46, 0.09, 6.69], [7.51, 10.4, 9.75], [6.43, 2.86, 5.95], [1.34, 1.2, 6.52], [9.62, 4.8, 1.71], [4.55, 8.63, 9.14], [9.05, 6.1, 4.79], [9.96, 9.93, 2.83], [5.73, 6.15, 8.17]], "O": [[5.25, 0.78, 4.41], [1.49, 8.65, 2.5], [2.5, 5.38, 6.13], [6.17, 6.36, 4.51], [3.19, 8.38, 0.46], [1.4, 2.9, 1.34], [10.53, 7.26, 2.24], [3.76, 1.65, 1.97], [0.02, 4.58, 6.22], [7.01, 1.9, 10.05], [3.53, 4.36, 1.92], [9.51, 8.51, 9.28], [11.06, 8.21, 5.16], [11.08, 1.61, 4.07], [10.81, 9.1, 0.46], [8.58, 1.73, 7.25], [1.67, 0.01, 1.43], [7.35, 3.34, 1.06], [1.1, 5.58, 3.94], [6.1, 4.49, 10.28], [4.18, 1.65, 6.66], [0.24, 6.77, 10.25], [8.91, 2.28, 2.81], [8.5, 8.75, 5.05], [2.22, 8.1, 7.47], [2.87, 1.6, 8.79], [1.44, 3.79, 9.24], [3.54, 2.91, 10.85], [4.0, 6.19, 10.31], [7.22, 8.33, 8.06], [4.76, 8.39, 6.74], [3.8, 10.16, 2.49], [9.15, 3.07, 5.19], [8.68, 3.97, 9.85], [8.55, 4.44, 7.05], [9.79, 6.74, 6.97], [7.26, 10.05, 3.2], [1.9, 3.17, 4.77], [7.86, 6.83, 2.5], [7.41, 4.42, 3.33], [8.99, 7.15, 0.21], [5.76, 7.75, 0.35], [3.34, 10.54, 7.57], [9.67, 1.09, 10.12], [2.34, 0.65, 3.99], [8.0, 0.47, 0.93], [3.83, 7.69, 3.01], [4.01, 4.1, 8.63], [8.97, 10.24, 7.39]], "Si": [[3.07, 8.74, 2.06], [7.99, 3.01, 6.38], [9.26, 6.41, 1.69], [3.0, 2.98, 1.3], [8.12, 0.26, 6.56], [2.8, 0.39, 2.45], [5.67, 7.81, 8.03], [10.33, 7.92, 10.57], [8.72, 10.02, 3.94], [7.36, 3.43, 10.53], [1.39, 1.61, 4.9], [1.41, 4.65, 5.18], [9.64, 7.65, 5.46], [9.65, 5.27, 6.14], [4.97, 5.24, 9.35], [3.49, 8.94, 7.77], [4.4, 7.8, 10.65], [10.99, 8.86, 2.13], [5.62, 1.34, 5.86], [2.87, 3.13, 9.4], [2.8, 0.98, 7.25], [9.5, 1.77, 4.29], [8.45, 3.77, 2.22], [8.17, 0.67, 10.47], [7.6, 5.96, 3.93], [8.3, 9.47, 8.65]], "Sr": [[2.1, 7.61, 4.91], [7.63, 9.19, 1.01], [5.24, 5.92, 2.01], [1.29, 6.04, 8.25], [10.74, 1.07, 1.26], [5.36, 0.35, 8.95], [6.34, 1.3, 2.45], [1.07, 5.29, 1.58], [5.49, 9.43, 4.58], [10.76, 2.29, 8.42], [4.86, 4.79, 6.07], [8.25, 6.11, 8.99]]}}, "density": {"method": "The volume that VASP's r²SCAN+rVV10 gave after the learned potential's quench.", "known_error": "It was 4% from the measured density (root mean square) in 45 oxide glasses and dense films.", "g_per_cm3": 3.27}, "thermal_conductivity": {"method": "Calculated by the harmonic theory of Allen and Feldman, in r²SCAN+rVV10 without spin, by our plane-wave PAW DFT code. That relaxed the cell's atoms again at its volume, to 0.003 eV/Å, and found its force constants by perturbation theory, at 500 eV and Γ. They were interpolated to 4×4×4 wavevectors, with the long-ranged forces of the Born charges. A mode's diffusivity sums its couplings to the others by the heat flux, and we gave that sum's delta function a Gaussian's standard deviation of 1.4 meV, which is four spacings of the lower half of the modes. The modes have Bose–Einstein statistics, and the structure is frozen at every temperature. Anharmonicity, the long free paths of sound waves, any electrons' heat and a film's interfaces are left out.", "known_error": "It usually reads low, and it failed its check on films. For about 55 bulk oxide glasses at room temperature, it gave a median 0.8 of the measured value, and 0.65 to 1.1 for eight in ten. About a quarter of those were measured as diffusivities, which we multiplied by our own heat capacities. For 19 oxide and nitride films the median was 0.8 too, but that range was 0.5 to 1.6, and it predicted the changes between one laboratory's films no better than assuming none. In–Zn and In–Ga–Zn oxides read 0.45 to 0.75, and no oxide of Hf or Zr could be checked. Other temperatures are nearly unchecked, and the cold values can be much lower still, as Si₃N₄'s was at 100 K.", "at_300_k_w_per_m_k": 0.697, "along_x_y_and_z_at_300_k_w_per_m_k": [0.587, 0.851, 0.653], "by_temperature_w_per_m_k": {"100 K": 0.362, "150 K": 0.491, "200 K": 0.582, "250 K": 0.647, "300 K": 0.697, "400 K": 0.764, "500 K": 0.806, "600 K": 0.833}}, "dielectric_response": {"method": "Perturbation theory in r²SCAN+rVV10 by our DFT code, on a shifted 2×2×2 mesh, with the ions' part from the harmonic modes at Γ. One soft mode can dominate that part in a cell.", "known_error": "These weren't themselves checked against measurements. In 356 oxide cells both constants were a median 2% above those of a method in VASP, whose static constant erred by about 25% against measured oxides. That one was 1.6 to 1.8 times too high for five of nine films with much La or Zr, and only 0.4 to 0.6 of the four highest measured constants, those of Nb₂O₅, SrTa₂O₆, LaLuO₃ and a bismuth borate.", "electronic_dielectric_constant": 2.75, "static_dielectric_constant": 8.18, "mean_born_charges_e": {"N": -2.06, "O": -1.81, "Si": 3.07, "Sr": 2.44}}, "run_times": ["r²SCAN+rVV10 relaxation, perturbation theory with a field and Allen–Feldman sums in our DFT code (97 atoms): 415 s on 16 vCPUs (AMD EPYC)."]}